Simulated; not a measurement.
{"formula": "Sc6Co2Rh", "space_group": "Immm", "property": "relaxed structure and formation energy", "method": {"name": "r²SCAN", "program": "dft", "known_error": "On magnetic metals in our tests, it missed measured formation enthalpies by 0.08 eV per atom and volumes by 2% on average. Its competing phases and elements may have used any of our builds. Put on one zero, their energies agreed within 0.13 meV per atom in nine of ten, but about one magnetic run in fifty ended in another state."}, "notes": ["A learned potential took the relaxation's first steps, and DFT finished it. No distortion of lower symmetry was looked for, except any that an order of spins or orbitals brings, so the crystal may be unstable against one.", "The hull is built from a list of measured and predicted phases of these elements, in the same method. Most of those were relaxed by a learned potential and then loosely by DFT, which in a few left the potential's cell as it was.", "In our tests the cohesive energies of 22 transition metals missed by 0.4 eV per atom on average, and a compound carries its elements' errors in proportion.", "The states at the Fermi level are averaged over about 0.1 eV.", "A label such as Sc1 counts that element's sites, in the structure's order.", "The formation energy is relative to hcp Sc (ferromagnetic in r²SCAN, unlike the real metal; the moments lower that metal by about 40 meV per Sc atom), ferromagnetic fcc Co (lower in r²SCAN than its usual form) and fcc Rh.", "Our list of phases has no other structure of this formula, so none was compared.", "r²SCAN puts the magnetic metals Cr, Fe and Co too low in energy beside many of their compounds, so one that has been made can seem unstable, most of all where that element is among its competing phases. In our tests, the formation energies of CoSb, Co₂P, Zr₂Co, HfCo₂, FeGe, FeSi and Cr₃Si lay about 0.1 to 0.2 eV per atom above measured ones, but those of Pt's alloys with Cr or Fe (CrPt₃, FePt, FePt₃ and Fe₃Pt) lay about as far below.", "r²SCAN can give a metal moments that are too large, or that the real one lacks, and can choose the wrong order."], "values": {"formation_energy_eV_per_atom": -0.344, "energy_above_hull_meV_per_atom": 41, "cohesive_energy_eV_per_atom": 4.68, "band_gap_eV": 0.0, "states_at_fermi_level_per_eV_per_atom": 0.68, "unenhanced_sommerfeld_coefficient_mJ_per_K2_per_mol_of_atoms": 1.59, "density_g_per_cm3": 4.82, "volume_Å3_per_atom": 18.76, "magnetic_order": "antiferromagnetic", "kind_of_order_is_decided_in_this_method": true, "net_moment_μB_per_formula_unit": 0.0, "dimensions_of_bonding": 3, "is_polar": false, "nearest_neighbours_Å": {"Co–Co": 2.1, "Sc–Co": 2.51, "Sc–Rh": 2.69}, "neighbours": {"Sc1": "3 Co (1 at 2.51 and 2 at 2.66 Å), 9 Sc at 3.06 to 3.28 Å and 1 Rh at 3.13 Å", "Sc2": "2 Co at 2.64 and 2.86 Å, 2 Rh at 2.69 and 2.81 Å and 9 Sc (2 at 3.21, 6 at 3.25 and 1 at 3.31 Å)", "Sc3": "3 Co (1 at 2.73 and 2 at 2.84 Å), 2 Rh at 2.79 and 3.49 Å and 9 Sc at 3.10 to 3.28 Å", "Co1": "8 Sc (2 at 2.64, 4 at 2.66 and 2 at 2.73 Å), 1 Co at 2.65 Å and 1 Rh at 2.99 Å", "Co2": "1 Co at 2.10 Å and 8 Sc (2 at 2.51, 4 at 2.84 and 2 at 2.86 Å)", "Rh1": "8 Sc (4 at 2.79 and 4 at 2.81 Å) and 2 Co at 2.99 Å", "Rh2": "12 Sc (4 at 2.69, 4 at 3.13 and 4 at 3.49 Å) [distorted icosahedron]"}, "lowest_mixture_of_other_formulas": [{"formula": "Sc57Rh13", "space_group": "Pm-3", "share_of_atoms": 0.458, "formation_energy_eV_per_atom": -0.427, "structure_is_from": "the Materials Project"}, {"formula": "ScCo", "space_group": "Pm-3m", "share_of_atoms": 0.444, "formation_energy_eV_per_atom": -0.295, "structure_is_from": "the Materials Project"}, {"formula": "Sc11Rh4", "space_group": "Fm-3m", "share_of_atoms": 0.098, "formation_energy_eV_per_atom": -0.601, "structure_is_by_analogy": true}], "energy_above_that_mixture_meV_per_atom": 41}, "structure": {"cell": {"a": 8.623, "b": 8.91, "c": 8.791}, "sites": [["Sc", "8l", 0, 0.1938, 0.1738], ["Sc", "8m", 0.308, 0, 0.2587], ["Sc", "8n", 0.3204, 0.2604, 0], ["Co", "4e", 0.1535, 0, 0], ["Co", "4i", 0, 0, 0.3803], ["Rh", "2b", 0, 0.5, 0.5], ["Rh", "2d", 0.5, 0, 0.5]], "relaxed_in": "r²SCAN", "before_relaxation": {"source": "a calculated one from the Alexandria database", "space_group": "Immm", "cell": {"a": 8.622, "b": 8.835, "c": 8.903}, "sites": [["Sc", "8l", 0, 0.1939, 0.174], ["Sc", "8m", 0.3076, 0, 0.2547], ["Sc", "8n", 0.3204, 0.2645, 0], ["Co", "4e", 0.1562, 0, 0], ["Co", "4i", 0, 0, 0.3785], ["Rh", "2b", 0, 0.5, 0.5], ["Rh", "2d", 0.5, 0, 0.5]]}}, "notes_on_the_results": {"notes": ["The relaxed crystal is itself among the listed phases, one from Alexandria."]}, "run_times": {"relaxation_and_ground_state": ["The learned potential PET-OMat, first guess at the structure, which DFT may not use (18 atoms): 7 s on 4 vCPUs (AMD EPYC).", "r²SCAN single point (18 atoms, 3×3×3 k-mesh, spin-polarised): 27 s on 4 vCPUs (AMD EPYC).", "r²SCAN single point, 19 runs: from 9 s (18 atoms, 192 k-points, light settings) to 3.4 min (36 atoms, 96 k-points, spin-polarised, light settings) on 16 vCPUs (AMD EPYC), summing to 25 min.", "r²SCAN relaxation, 2 runs (spin-polarised, 5 steps): 25 s (18 atoms, 108 k-points) and 1.9 min (36 atoms, 128 k-points) on 16 vCPUs (AMD EPYC).", "r²SCAN single point, 4 runs (spin-polarised, light settings): from 2.0 min to 4.0 min (both of those: 36 atoms, 96 k-points) on 16 vCPUs (AMD EPYC), summing to 12 min.", "r²SCAN single point with band energies (36 atoms, 128 k-points, bands at 95 k-points, spin-polarised): 2.7 min on 16 vCPUs (AMD EPYC).", "Together these used 11 vCPU-hours."]}}